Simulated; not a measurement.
{"formula": "Ca3N2", "space_group": "R-3c", "property": "point defect", "of": {"defect": "Y on Ca's site"}, "method": {"name": "r²SCAN supercell at one k-point, searched from several starting structures in PBEsol, corrected for its size, and set against HSE06's band edges", "program": "VASP 6.6.1, with our DFT code for the band edges and the permittivity, and pydefect 0.10.1 for the correction"}, "notes": ["Charges from +1 to −1 were calculated, in a supercell of 60 atoms whose images lie 10.9 Å apart. There, at one mean-value k-point, away from Γ, VASP relaxed ten defect structures with PBEsol, and then, with r²SCAN, the best at each charge that the defect held. A relaxation stops, often at its first step in the second functional, once it is predicted to gain under 4 meV more in the first or 8 meV in the second, and that gain is counted. One that runs out of steps may have up to 50 meV left. The size correction (after Kumagai and Oba) uses a static permittivity of 13 to 20 by axis.", "Only the nearest neighbours are listed, so longer bonds may be left out.", "The remaining notes are on the crystal's structure and ground state.", "A real form can lie above another if it is made at high pressure or temperature. DFT can also misrank two forms, as r²SCAN puts rutile above anatase, and hcp Co above bcc.", "The gap in r²SCAN is typically 20 to 30% too narrow, by our tests."], "caution": "Some of these results are doubtful; see the notes after them.", "values": {"host_band_gap_eV": 1.72, "stable_charges": [1, 0], "further_charges_may_be_stable": true, "transition_levels": [{"charges": "+1/0", "above_valence_band_eV": 1.7, "below_conduction_band_eV": 0.02, "kind": "shallow donor"}], "formation_energy_with_fermi_level_at_valence_band_top_eV": {"+1": -0.93, "0": 0.77}, "formation_energy_with_fermi_level_in_mid_gap_eV": -0.07, "growth_for_these_energies": {"favours_the_defect": "most", "chemical_potentials_from_elements_at_0_K_eV": {"Y": -2.64, "Ca": -0.7}, "in_equilibrium_with": ["solid Ca₂N from the Materials Project", "solid YN from the Materials Project"]}}, "structure": {"cell": {"a": 6.162, "c": 16.507}, "sites": [["Ca", "18e", 0.2991, 0, 0.25], ["N", "12c", 0, 0, 0.1461]], "relaxed_in": "r²SCAN", "starting_structure": "a calculated one from the Materials Project"}, "ground_state": {"method": "r²SCAN", "program": "our DFT code", "energy_above_hull_meV_per_atom": 17, "magnetic_order": "none"}, "notes_on_the_results": {"notes": ["Aligned by the mean electrostatic potential, HSE06's valence-band top lies 0.50 eV below r²SCAN's, and its conduction-band bottom 0.01 eV above r²SCAN's, whose gap is 1.21 eV with the supercell's settings. Unless it is said below, a deep level stays put while those edges move, so its depth changes by that edge's shift.", "The level (+1/0) is shallow: no deeper state of its electron was found by a search that began in PBEsol, and a hydrogen-like model with a calculated band mass of 0.3 free-electron masses binds it by roughly 0.018 eV.", "At a charge of +1, it has 4 N at 2.29 to 2.36 Å, where Ca had 4 N at 2.40 to 2.52 Å.", "At a charge of −1 the extra electrons spread widely from each of the search's usual starting structures that settled in PBEsol, whose conduction band lies too low. So four distorted starting structures were relaxed again at a k-point where that band lies 0.52 eV higher. None gave a settled structure with those electrons localised in the gap. A DX centre isn't ruled out.", "N₂ is taken as no richer than at 1000 K and 1 bar, and all else is at 0 K. With the Fermi level less than 0.93 eV above the valence-band top its energy is below zero, so it would form until it had pushed the Fermi level back.", "The remaining notes are on the crystal's structure and ground state.", "The crystal lies 17 meV per atom above another structure of this formula, one from the Materials Project in space group Ia-3."], "on_the_method": {"known_error": "Twenty donors' levels were 0.15 eV from measured ones on average, but the seven deeper than 0.1 eV were 0.4 off and the worst 1.4; formation energies were 0.5 eV off for Schottky and Frenkel pairs, nearly all in halides, and a like calculation of neutral oxygen vacancies was 0.8 eV off."}}, "run_times": {"this_property": ["Our DFT code, r²SCAN single point (10 atoms, 4×4×4 k-mesh): 5 s on 4 vCPUs (Intel Xeon 6975P-C).", "Our DFT code, HSE06 single point with band energies (10 atoms, 108 k-points, bands at 1 k-point): 48 s on 16 vCPUs (Intel Xeon).", "Our DFT code, r²SCAN single point with band energies (10 atoms, 100 k-points, bands at 4 k-points): 6 s on 4 vCPUs (Intel Xeon).", "Our DFT code, r²SCAN DFPT Γ-point phonons, permittivity and Born charges with their ground state (10 atoms, 5×5×5 k-mesh, further k-points of its own for the field's response): 27 s on 16 vCPUs (AMD EPYC).", "pydefect, finite-size charge corrections, 9 runs: 2 to 3 s each on 4 vCPUs, summing to 22 s.", "Its runs, timed or not, include those on the perfect crystal, and any on an element, but not those behind its hull of competing phases."]}}